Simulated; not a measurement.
{"formula": "CuSnP", "space_group": "P-6m2", "property": "Mössbauer parameters", "of": {"nucleus": "119Sn"}, "method": {"name": "r²SCAN", "program": "dft", "known_error": "In our tests its isomer shifts missed 27 measured ones by 0.12 mm/s on average, and its splittings were typically a quarter off, and too large for tin(II)."}, "notes": ["The parameters are for atoms at rest. Velocities are for the γ ray of 23.87 keV. The splitting has the sign of eQVzz, for the excited level's tabulated quadrupole moment Q of −132 mb (Stone, IAEA, INDC(NDS)-0833, 2021).", "The isomer shift is against CaSnO₃ or SnO₂, from the density at the nucleus by a straight line that is fitted to the measured shifts of 27 sites. How well it ranks similar crystals hasn't been tested.", "Spin–orbit coupling is left out, which can move the gradients at and beside Sn. In our tests it moved some heavy elements' by next to nothing, and Bi's in Bi₂Se₃ by over half.", "The remaining notes are on the crystal's structure and ground state.", "r²SCAN puts grey tin, the reference for Sn, about 0.1 eV per atom too far below white tin, the metal (against the real difference in Mehl et al., arXiv:2010.07168). So a metal's formation energy can be about 0.1 eV too high for each Sn atom, as our fit to measured intermetallics also finds, with a wide scatter. That changes its energy above the hull only where elemental Sn is a competing phase."], "values": {"sites": {"Sn": {"isomer_shift_mm_per_s": 3.47, "quadrupole_splitting_mm_per_s": -0.39, "Vzz_1e21_V_per_m2": 4.68, "asymmetry": 0, "Vzz_axis": "along c"}}}, "structure": {"cell": {"a": 3.939, "c": 4.226}, "sites": [["Cu", "1a", 0, 0, 0], ["Sn", "1d", "1/3", "2/3", 0.5], ["P", "1e", "2/3", "1/3", 0]], "relaxed_in": "r²SCAN", "starting_structure": "a calculated one from the Alexandria database"}, "ground_state": {"method": "r²SCAN", "program": "dft", "energy_above_hull_meV_per_atom": 181, "magnetic_order": "none"}, "notes_on_the_results": {"notes": ["By Löwdin's projections, Sn's valence shell holds 1.87 s and 2.01 p electrons, of which the p orbital along the axis of Vzz holds 0.62 electrons, and the two across it 0.70 each on average. These counts move charge from anions to cations, so they compare only between sites with like neighbours, and to about 0.03 electron. In our tests an imbalance of under 0.2 electron followed the gradient poorly. In a few test crystals an s electron was worth about +3.6 mm/s of shift, and a p electron −0.4."]}, "run_times": {"this_property": ["r²SCAN single point with electric field gradients (3 atoms, 21,168 k-points): 13 s on 16 vCPUs (AMD EPYC).", "r²SCAN single point with electric field gradients (3 atoms, 8,379 k-points): 22 s on 4 vCPUs (AMD EPYC).", "r²SCAN single point (3 atoms, 4,624 k-points): 16 s on 4 vCPUs (AMD EPYC).", "Together these used 6.0 vCPU-minutes."]}}